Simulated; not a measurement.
{"formula": "KB5O6(OH)4·2H2O", "space_group": "Aea2", "property": "band gap under pressure", "method": {"name": "r²SCAN+rVV10, from cells of slightly less and more volume with the shape and atoms relaxed, at 0 K", "program": "dft", "known_error": "In our tests of r²SCAN on nine mostly stiff crystals without moments, the gap's dE/d ln V was on average 1.0 eV from the measured one and its dE/dP 7 meV per GPa, though a soft crystal's error per GPa can be many times that."}, "notes": ["Its molecules, chains or layers are only weakly bound to one another, so the modulus, and any slope per GPa, is rough.", "The remaining notes are on the crystal's structure and ground state.", "The gap in r²SCAN+rVV10 is typically 20 to 30% too narrow, by our tests."], "caution": "The crystal's structure or ground state is in some doubt; see the notes after the results.", "structure": {"cell": {"a": 10.951, "b": 11.071, "c": 8.826}, "sites": [["K", "4a", 0, 0, -0.0017], ["H", "8b", 0.0119, 0.2427, 0.2699], ["H", "8b", 0.0237, 0.3566, 0.1639], ["H", "8b", 0.1609, 0.1721, 0.7295], ["H", "8b", 0.251, 0.3147, 0.1442], ["B", "4a", 0, 0, 0.4025], ["B", "8b", 0.1909, 0.0949, 0.3071], ["B", "8b", 0.2067, 0.4454, 0.9996], ["O", "8b", 0.0145, 0.1736, 0.7571], ["O", "8b", 0.0672, 0.0855, 0.3051], ["O", "8b", 0.0836, 0.4305, 1.0003], ["O", "8b", 0.215, 0.3851, 0.5917], ["O", "8b", 0.2379, 0.0268, 0.9031], ["O", "8b", 0.2486, 0.1742, 0.2135]], "relaxed_in": "r²SCAN+rVV10", "starting_structure": "a calculated one from the Materials Project"}, "values": {"gap_slope_with_pressure_meV_per_GPa": 125, "gap_slope_with_log_volume_eV": -3.45, "least_direct_gap_slope_with_log_volume_eV": -3.45, "hydrostatic_bulk_modulus_GPa": 27.7}, "ground_state": {"method": "r²SCAN+rVV10", "program": "dft", "energy_above_hull_meV_per_atom": 6, "band_gap_eV": 6.26, "magnetic_order": "none"}, "notes_on_the_results": {"notes": ["With 2% less and more volume (steps of 0.02 in ln V), and the shape and atoms relaxed, the pressure changes by +0.58 and −0.52 GPa, which is a bulk modulus of 27.7 GPa. Each 1% of volume changes a by 0.25%, b by 0.14% and c by 0.61%.", "The r²SCAN+rVV10 gap changes by +70 meV when squeezed and by −68 meV when stretched, so dE/d ln V is −3.45 eV and dE/dP is 124.6 meV per GPa.", "The gap stays direct, so the least direct gap has nearly the same slope.", "The remaining notes are on the crystal's structure and ground state.", "Learned potentials relaxed some other structures of this formula and put them higher, and DFT didn't calculate them, so one may still be lower."]}, "run_times": {"this_property": ["r²SCAN+rVV10 relaxation in a fixed cell, 8 runs (52 atoms, 96 k-points): from 24 s (2 steps) to 55 s (6 steps) on 16 vCPUs (AMD EPYC), summing to 5.1 min.", "r²SCAN+rVV10 single point with band energies, 3 runs (52 atoms): from 11 s (24 k-points, bands at 12 k-points) to 17 s (24 k-points, bands at 28 k-points) on 16 vCPUs (AMD EPYC), summing to 40 s.", "Together these used 92 vCPU-minutes."]}}